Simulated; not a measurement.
{"formula": "Cs2CaTe2", "space_group": "Ibam", "property": "Bader charges", "method": {"name": "r²SCAN+rVV10, with Bader's analysis of the density", "program": "our DFT code", "known_error": "In our tests on over 100 crystals, our DFT code's and VASP's mean charges of an element differed by 0.01 e in the median, and by about 0.3 e at most, in perchlorates, where our DFT code's match a calculation with all the electrons."}, "notes": ["A Bader charge is not an oxidation state: in a salt it's usually smaller, and in an alloy it also counts how the atoms share the space.", "Our own script averages the atoms' charges, and gives any maximum of the density on a bond between two like atoms of a non-metal or metalloid to those atoms.", "The values leave out spin–orbit coupling.", "The remaining notes are on the crystal's structure and ground state.", "The gap in r²SCAN+rVV10 is typically 20 to 30% too narrow, by our tests."], "values": {"mean_charges_e": {"Cs": 0.77, "Ca": 1.42, "Te": -1.48}, "mean_basin_volumes_Å3": {"Cs": 44.5, "Ca": 16.0, "Te": 66.4}}, "structure": {"cell": {"a": 8.305, "b": 15.386, "c": 7.681}, "sites": [["Cs", "8j", 0.1577, 0.3524, 0], ["Ca", "4a", 0, 0, 0.25], ["Te", "8j", 0.2034, 0.1066, 0]], "relaxed_in": "r²SCAN+rVV10", "starting_structure": "a calculated one from the Alexandria database"}, "ground_state": {"method": "r²SCAN+rVV10", "program": "our DFT code", "energy_above_hull_meV_per_atom": 46, "magnetic_order": "none"}, "notes_on_the_results": {"notes": ["The basins leave out 3% of the cell, where the density is under 0.001 electrons per bohr³."]}, "run_times": {"this_property": ["Our DFT code, r²SCAN+rVV10 single point with Bader charges (10 atoms, 75 k-points): 46 s on 4 vCPUs (Intel Xeon)."]}}